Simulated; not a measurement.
{"formula": "SrRhZn2Ga", "space_group": "P4/mmm", "property": "optical response and colour of a metal", "method": {"name": "r²SCAN", "program": "dft", "known_error": "In our tests on 21 metals, its reflectance near 633 nm missed the measured one by 4 percentage points in the median, but by 19 to 28 in copper, TiN and AuAl₂, and in an earlier test by 38 in VN."}, "notes": ["The spectrum is that of independent particles, without local fields or spin–orbit coupling. The free electrons' damping isn't calculated, but taken as 0.1 eV. The transitions between bands are smeared by 0.1 eV, and their lifetimes, which would smooth peaks and dips, are left out.", "A reflectance is a flat surface's at normal incidence, and the colour is that of its mirror reflection in daylight. They and ε are means over polarisations. The film is free-standing and has that mean ε, and the sunlight is AM1.5G. The sphere is far smaller than the wavelength, and a value for a range is a mean over photon energy.", "The lowest plasmon is taken as the first energy at which ε₁ rises through zero with an ε₂ under 2, or under 5 if that zero is sharp. The strongest peak of energy loss can lie far higher. Over 8 eV ε₁ often grazes zero, so the plasmon can be many eV wide, and another zero could have counted. Its energy hasn't been tested against measurement."], "structure": {"cell": {"a": 4.824, "c": 4.713}, "sites": [["Sr", "1a", 0, 0, 0], ["Rh", "1d", 0.5, 0.5, 0.5], ["Zn", "2e", 0, 0.5, 0.5], ["Ga", "1c", 0.5, 0.5, 0]], "relaxed_in": "r²SCAN", "starting_structure": "a calculated one from the Alexandria database"}, "values": {"unscreened_plasma_energy_of_free_electrons_eV": 3.22, "least_unscreened_plasma_energy_over_polarisations_eV": 3.06, "polarisation_of_plasmon_and_onset": "along c", "lowest_plasmon_eV": 12.42, "interband_onset_eV": null, "reflectance_percent": {"450 nm": 47, "550 nm": 40, "633 nm": 39, "650 nm": 39}, "permittivity_at_633_nm": {"ε1": 9.5, "ε2": 12}, "interband_ε2": {"0.5 eV": 2.7, "0.75 eV": 2.6, "1 eV": 5.5, "1.25 eV": 8.5, "1.5 eV": 9.7, "2 eV": 12, "3 eV": 15, "5 eV": 7.6}, "colour_CIELAB": {"L*": 70, "a*": 1, "b*": -6, "C*": 6}, "sunlight_absorbed_by_an_opaque_piece_percent": 58, "daylight_through_a_10_nm_film_percent": 33, "width_of_hyperbolic_range_eV": 0.0, "absorption_of_a_small_sphere_in_water_um2_per_um3": {"400 to 700 nm": 12, "700 to 1350 nm": 5.4}, "mean_interband_ε2_from_800_to_2500_nm": 5.8}, "ground_state": {"method": "r²SCAN", "program": "dft", "energy_above_hull_meV_per_atom": 81, "magnetic_order": "none"}, "notes_on_the_results": {"notes": ["The free electrons' plasma energy is 3.22 eV (3.1 across c and 3.5 along c). The plasmon is given for light polarised along c, where the crystal conducts best. That polarisation's ε₁ first rises through zero at 0.79 eV, but with an ε₂ of 7.6 that is too damped to count as a plasmon. The lowest zero that is sharp, or has little loss, is the plasmon at 12.42 eV. By axis, the lowest plasmons are: 0.91 eV across c and none under 8 eV (a zero at 0.79 eV is too damped) along c.", "Up to 8 eV, the mean ε₂ of the transitions between bands has a local peak of 17 at 2.7 eV. For light polarised along c, the ε₂ of the transitions between bands is already over 1 at 0.3 eV, the lowest energy that is looked at, so no onset is given. A clear window, in which it stays under 1 just above the plasmon, is looked for only where the plasmon lies under 5 eV.", "Between 0.5 and 5 eV, a small sphere of it in water absorbs with its most prominent peak at 0.83 eV, where its cross-section for each volume is 20 μm² per μm³ and ε is −3.2 + 3.4i for the polarisation that absorbs most. By 5 eV that cross-section has risen further, to 69. The sphere's plasmon needs ε₁ near −3.5 and a small ε₂.", "From 3.70 eV to 4.76 eV, ε₁ is negative for one polarisation and positive for another, and that is the widest of several such stretches. But to count as hyperbolic it has to be larger in size than ε₂ in both, and no such range is 0.05 eV wide. Within that stretch it comes nearest at 3.92 eV, where ε is 0.72 + 8.7i across c and −0.80 + 9.0i along c."]}, "run_times": {"this_property": ["r²SCAN single point with independent-particle optics (5 atoms, 588 k-points, 294-point k-mesh for the optics, 75 bands, k·p interpolation between the k-points): 46 s on 4 vCPUs (Intel Xeon)."]}}